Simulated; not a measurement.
{"formula": "BiRhGeO6", "space_group": "P-31c", "property": "surface energy and work function", "of": {"face": "(1 0 -1 0)", "termination": "Ge (out of RhGe), with half a plane of O at 0.15 Å, half a plane of O at 1.27 Å, Rh (out of RhGe) at 1.46 Å and Bi2O4 at 2.93 Å beneath it as cut"}, "method": {"name": "r²SCAN on a slab", "program": "dft", "known_error": "In our r²SCAN tests on four faces of Fe and Ni, work functions were 0.25 to 1.0 eV too low, and Fe's mean surface energy matched measurement; other magnets' are untested."}, "notes": ["The slab was started in the crystal's magnetic order, and no other was tried at the face.", "The surface stress is rough: in our test on one face of a metal, it went from 0.8 to 1.9 N/m with the mesh and the thickness.", "The moments are sizes, for each element's outermost atoms, however deep those lie. Each is within a sphere whose radius is about 0.4 of its atom's shortest bond, so a change in that bond at the face changes the value by that alone.", "The cut isn't flat, but goes round some atoms.", "The cut breaks 8.1 Bi–O (2.34 Å) and 8.1 Ge–O (1.89 Å) bonds per nm², for the two new faces together.", "The slab is bare and stoichiometric. A learned potential (PET-OMat) chose its cut and starting positions, from which r²SCAN relaxed it. A reconstruction may have been missed, and no other thickness was tried.", "The values leave out spin–orbit coupling.", "The remaining notes are on the crystal's structure and ground state.", "Without a U, r²SCAN can turn an insulating oxide or halide with moments into a metal.", "The magnetic orders were compared without spin–orbit coupling, which is strong on Rh, and can change which is lowest.", "r²SCAN can give a metal moments that are too large, or that the real one lacks, and can choose the wrong order."], "caution": "The crystal's structure or ground state is in some doubt; see the notes after the results.", "values": {"surface_energy_J_per_m2": 0.96, "work_function_eV": 6.54, "tensile_surface_stress_averaged_over_directions_N_per_m": 0.0, "outer_atoms_move_out_from_slab_middle_A": {"Ge": -0.4}, "moment_within_spheres_of_topmost_atoms_μB": {"Rh": 0.56}, "their_moment_within_spheres_in_the_crystal_μB": {"Rh": 0.74}}, "structure": {"cell": {"a": 5.073, "c": 9.789}, "sites": [["Bi", "2b", 0, 0, 0], ["Rh", "2c", "1/3", "2/3", 0.25], ["Ge", "2d", "2/3", "1/3", 0.25], ["O", "12i", 0.0088, 0.3766, 0.6415]], "relaxed_in": "r²SCAN", "starting_structure": "a calculated one from the Alexandria database", "slab": {"atoms": 54, "thickness_A": 13.2, "surface_cell": {"a": 5.07, "b": 9.79, "gamma": 90.0}}}, "ground_state": {"method": "r²SCAN", "program": "dft", "energy_above_hull_meV_per_atom": 73, "magnetic_order": "antiferromagnetic"}, "notes_on_the_results": {"notes": ["Another cut of this face gives 0.98 J/m².", "The remaining notes are on the crystal's structure and ground state.", "The Rh ions lie on a symmetry axis and, by a rough count from the net moment, may have their d level partly filled. Uniform strains that split it led to no clearly lower state, but no run started from a Jahn–Teller distortion that alternates from ion to ion. So r²SCAN could have missed a gap that needs such a distortion, or an order of the orbitals or charges."]}, "run_times": {"this_property": ["The learned potential PET-OMat, first guess at the structure, which DFT may not use (18 atoms): 11 s on 4 vCPUs (Intel Xeon).", "The learned potential PET-OMat, screening and relaxations of candidate slabs, 4 runs: from 63 s (at most 96 atoms, 1 face) to 7.5 min (at most 96 atoms, 11 faces) on 16 vCPUs (AMD EPYC), summing to 12 min.", "r²SCAN relaxation in a fixed cell, 5 runs (spin-polarised, cell with vacuum): from 3.9 min (54 atoms, 32 k-points, 7 steps) to 12 min (72 atoms, 40 k-points, 7 steps) on 16 vCPUs (Intel Xeon), summing to 41 min.", "r²SCAN single point, 7 runs (spin-polarised): from 2.7 min (18 atoms, 1,100 k-points) to 14 min (72 atoms, 77 k-points, cell with vacuum) on 16 vCPUs (Intel Xeon), summing to 53 min.", "Together these used 28 vCPU-hours.", "These runs were for 4 cuts of its faces together."]}}